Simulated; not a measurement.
{"formula": "Ac2O3", "space_group": "P-3m1", "property": "Bader charges", "method": {"name": "r²SCAN, with Bader's analysis of the density", "program": "our DFT code", "known_error": "In our tests on over 100 crystals, our DFT code's and VASP's mean charges of an element differed by 0.01 e in the median, and by about 0.3 e at most, in perchlorates, where our DFT code's match a calculation with all the electrons."}, "notes": ["A Bader charge is not an oxidation state: in a salt it's usually smaller, and in an alloy it also counts how the atoms share the space.", "Our own script averages the atoms' charges, and gives any maximum of the density on a bond between two like atoms of a non-metal or metalloid to those atoms.", "The values leave out spin–orbit coupling.", "The remaining notes are on the crystal's structure and ground state.", "The gap in r²SCAN is typically 20 to 30% too narrow, by our tests.", "With spin–orbit coupling a gap in r²SCAN is usually too narrow, so it needn't be nearer the real one than the gap without."], "values": {"mean_charges_e": {"Ac": 2.21, "O": -1.47}, "mean_basin_volumes_Å3": {"Ac": 22.2, "O": 15.8}}, "structure": {"cell": {"a": 4.095, "c": 6.315}, "sites": [["Ac", "2d", "1/3", "2/3", 0.2453], ["O", "1a", 0, 0, 0], ["O", "2d", "1/3", "2/3", 0.6445]], "relaxed_in": "r²SCAN", "starting_structure": "a measured one from the Crystallography Open Database"}, "ground_state": {"method": "r²SCAN", "program": "our DFT code", "energy_above_hull_meV_per_atom": 0, "magnetic_order": "none"}, "run_times": {"this_property": ["Our DFT code, r²SCAN single point with Bader charges (5 atoms, 450 k-points): 7 s on 4 vCPUs (AMD EPYC)."]}}